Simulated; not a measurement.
{"formula": "Ba2InTiSe5", "space_group": "Cmc2_1", "property": "altermagnetism and spin splitting", "method": {"name": "r²SCAN+rVV10", "program": "dft", "known_error": "Its classing of a given order agreed with a second analysis for all 137 antiferromagnets in our tests, and r²SCAN overstated the largest splitting by 40% in the one metal that we set against photoemission (Yang et al., arXiv:2405.12575)."}, "notes": ["These values belong to the calculated collinear order, which may well not be the real one, and another order would have others.", "The remaining notes are on the crystal's structure and ground state.", "Without a U, the gap in r²SCAN+rVV10 of a compound with moments on an open d shell can be several times too narrow.", "r²SCAN+rVV10 can choose the wrong magnetic order, or give one to a crystal that really has none."], "caution": "Some of these results are doubtful; see the notes after them.", "values": {"is_altermagnet": true, "largest_spin_moment_within_a_sphere_μB": 0.85, "wave_type": "d", "mean_splitting_in_the_top_1_eV_of_filled_states_eV": 0.001, "mean_splitting_in_the_bottom_1_eV_of_empty_states_eV": 0.007, "largest_splitting_in_those_filled_states_eV": 0.028, "is_clearly_below_other_sorts_of_order": false, "best_other_order_less_best_altermagnet_meV_per_magnetic_atom": -0.1}, "structure": {"cell": {"a": 4.195, "b": 18.437, "c": 13.104}, "sites": [["Ba", "4a", 0, 0.1204, 0], ["Ba", "4a", 0, 0.1379, 0.3834], ["In", "4a", 0, 0.4454, 0.2468], ["Ti", "4a", 0, 0.2149, 0.67], ["Se", "4a", 0, 0.0556, 0.6317], ["Se", "4a", 0, 0.2913, 0.0462], ["Se", "4a", 0, 0.3085, 0.3093], ["Se", "4a", 0, 0.3485, 0.6873], ["Se", "4a", 0, 0.4945, 0.9192]], "relaxed_in": "r²SCAN+rVV10", "starting_structure": "a calculated one from the Alexandria database"}, "ground_state": {"method": "r²SCAN+rVV10", "program": "dft", "energy_above_hull_meV_per_atom": 31, "magnetic_order": "antiferromagnetic", "kind_of_order_is_decided_in_this_method": false}, "notes_on_the_results": {"notes": ["In the calculated order, spins are parallel out to 4.20 Å, and opposed in all of the Ti–Ti pairs at 7.00 Å and in none at 8.39 Å. The real crystal's pattern can be another.", "It is an altermagnet, of d-wave type. No translation or inversion takes one spin's atoms to the other's, but a twofold screw rotation does. So the two spins' bands are split, with a sign that changes across two surfaces through Γ. Of the orders that were searched, the best that isn't an altermagnet lies within 1 meV per Ti of it, which is too close to rank. That compares the best order of each sort on the structure and k-points of the search's rougher runs, and so leaves out what each gains by relaxing. The two oppose about the same shares of the near pairs of spins, so a list of orders by those shares may show them as one. An order that alternates from cell to cell is no altermagnet. For each of the 5 distinct ways to double the cell, the one that is most like this order was also run, with no atom moved from this order's own relaxed structure. The lowest of those, which alternates across the (010) planes, lies within 1 meV per Ti of it, which is too close to rank. The energy that is given for the best other order counts the lowest of the doubled cells too.", "The splittings leave out spin–orbit coupling, and are between each band and the same band of the other spin at its k-point. A mean splitting is over a mesh of 251 k-points that is skewed to keep off the planes where symmetry allows no splitting. The largest splitting found in the top 1 eV of the filled states is 0.028 eV, between −1.02 and −0.99 eV from the valence top, at a point near k = (0.01, 0.29, 0.12). Bands are paired in order of energy, which understates a splitting where they cross. Here k is in the reciprocal axes of the conventional cell.", "The remaining notes are on the crystal's structure and ground state.", "The magnetic order is undecided, since the lowest states are too close to rank with confidence."]}, "run_times": {"this_property": ["r²SCAN+rVV10 single point with band energies (18 atoms, 80 k-points, bands at 125 k-points, spin-polarised): 1.8 min on 16 vCPUs (AMD EPYC).", "r²SCAN+rVV10 single point, 6 runs (spin-polarised): from 33 s (18 atoms, 80 k-points) to 89 s (36 atoms, 40 k-points) on 16 vCPUs (AMD EPYC), summing to 5.4 min.", "Together these used 1.9 vCPU-hours."]}}